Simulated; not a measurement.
{"formula": "OsOF3", "space_group": "Cmcm", "property": "refractive index and optical absorption", "method": {"name": "r²SCAN+rVV10 by independent particles, moved to HSE06's gap, without excitons, local fields, phonons or spin–orbit coupling", "program": "dft", "known_error": "We have no test on magnets, and in our tests on 54 other crystals with direct gaps over 1.2 eV, it missed the refractive index measured below the gap by 3% on average."}, "notes": ["Spin–orbit coupling, which is left out, may change the gap and this spectrum.", "The onsets share the error of HSE06's gap. In our one test on a magnet of a 4d or 5d metal HSE06's gap was about 2 eV wider than the measured one, and in 44 magnetic insulators of 3d metals it missed by 0.7 eV on average.", "The remaining notes are on the crystal's structure and ground state.", "Without a U, the gap in r²SCAN+rVV10 of a compound with moments on an open d shell can be several times too narrow.", "With spin–orbit coupling a gap in r²SCAN+rVV10 is usually too narrow, so it needn't be nearer the real one than the gap without.", "The magnetic orders were compared without spin–orbit coupling, which is strong on Os, and can change which is lowest.", "r²SCAN+rVV10 can choose the wrong magnetic order, or give one to a crystal that really has none."], "caution": "Some of these results are doubtful; see the notes after them.", "structure": {"cell": {"a": 7.956, "b": 5.393, "c": 5.384}, "sites": [["Os", "4c", 0, 0.2224, 0.25], ["O", "4a", 0, 0, 0], ["F", "4b", 0, 0.5, 0], ["F", "8g", 0.2356, 0.2601, 0.25]], "relaxed_in": "r²SCAN+rVV10", "starting_structure": "a calculated one from the Open Quantum Materials Database"}, "values": {"refractive_index_at_long_wavelengths": 2.71, "electronic_permittivity": 7.33, "refractive_index_at_589_nm": 3.4, "refractive_index_at_589_nm_by_polarisation": {"along a": 2.02, "along b": 3.12, "along c": 4.58}, "birefringence_at_long_wavelengths": 1.365, "birefringence_at_589_nm": 2.558, "abbe_number": null, "onset_of_direct_absorption_at_1_per_μm_eV": 2.54, "onset_above_band_gap_eV": 0.23, "onset_of_direct_absorption_at_10_per_μm_eV": 2.54, "direct_absorption_at_589_nm_per_μm": 0, "efficiency_of_an_ideal_solar_cell_0.5_μm_thick_by_direct_absorption_percent": 10.5}, "ground_state": {"method": "r²SCAN+rVV10", "program": "dft", "energy_above_hull_meV_per_atom": 18, "magnetic_order": "antiferromagnetic"}, "notes_on_the_results": {"notes": ["Every transition is moved up by 1.39 eV, which makes the least direct gap 2.54 eV, as in HSE06. The band gap in HSE06 is 2.31 eV, and without phonons nothing is absorbed between the two.", "The transition across r²SCAN+rVV10's least direct gap is weak: its Kane energy 2|p|²/m is 0.63 eV, as a mean over polarisations (0.00 along a, 0.00 along b and 1.9 along c). Several states lie at each end, and the Kane energy is summed over those at one end. No transition at that point up to 3.0 eV higher has a mean Kane energy of 1 eV. But absorption is strong just above that gap, so the transition across the least direct gap doesn't describe the edge.", "Some polarisation reaches 1 per μm at 2.54 eV, and at 3.05 eV all of them do, a spread of 0.52 eV. By axis, it is first reached at 3.05 eV along a, 2.54 eV along b and 2.54 eV along c.", "Up to 10 eV, the mean ε₂, smoothed by 0.1 eV, has peaks of 17 at 2.6 eV, 24 at 3.3 eV and 3.9 at 6.7 eV.", "The mean index rises by 3.1928 from 656 to 486 nm, for an Abbe number of 0.8, which doesn't count, since the crystal absorbs at or near those wavelengths.", "Sunlight (AM1.5G) offers 8.9 mA/cm² above the band gap of 2.31 eV, of which a film 500 nm thick on a mirror, with no reflection at its front, absorbs 5.7 by direct transitions. With only the radiative loss of a perfect absorber with that gap, a film's efficiency would be 10.5%. That is as uncertain as the absorption near the edge.", "The shift exceeds the gap that it corrects, so the strength of the absorption near the edge is uncertain. Where that absorption is strong, the index is uncertain too, even at long wavelengths. In a magnet one shift for all transitions is crude, and those within an ion's own shell, which colour many such crystals, are missing. Local fields would lower the index and the absorption most for light polarised perpendicular to its layers. In our tests on four layered semiconductors, that index less the one within the layers was 0.2 to 0.6 too high, so a large birefringence may be half the real one, and a small one many times too small or of the wrong sign. If p, d or f levels of Os form a band edge, spin–orbit coupling mixes them, which can brighten a weak or forbidden transition, though not one that parity forbids, and can shrink the spread between polarisations.", "The remaining notes are on the crystal's structure and ground state.", "The crystal lies 18 meV per atom above another structure of this formula, one built by analogy with a form of NbOF₃, in space group P2_12_12_1."]}, "run_times": {"this_property": ["HSE06 single point (20 atoms, 32 k-points, spin-polarised): 32 s on 16 vCPUs (Intel Xeon).", "r²SCAN+rVV10 single point with independent-particle optics (20 atoms, 192 k-points, 96-point k-mesh for the optics, 160 bands, k·p interpolation between the k-points, spin-polarised): 89 s on 16 vCPUs (Intel Xeon).", "r²SCAN+rVV10 single point with independent-particle optics (20 atoms, 192 k-points, 1 k-point for the optics, 46 empty bands, spin-polarised): 91 s on 16 vCPUs (Intel Xeon).", "Together these used 57 vCPU-minutes."]}}